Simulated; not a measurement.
{"material": "amorphous SiO₂/largely crystalline HfO₂ with an oxide layer of 75% Ba and 25% Sc", "family": "dipole layers between amorphous silica and largely crystalline hafnia", "design": {"dopant": "Ba", "codopant": "Sc", "share": 25}, "added_cations_1e14_per_cm2": {"Ba": 5.44, "Sc": 1.81}, "method": "Learned potentials made this structure. NEP89 quenched the two films, and PET-MAD relaxed them, and then, with every mass set to 25 u, melted the middle of the stack at 5000 K, held it at 3200 K for 4.5 ps, cooled it to 1400 K in 9 ps and then to 100 K, and relaxed it. r²SCAN at 500 eV (PAW, Γ point, dipole correction) then relaxed it for up to 12 steps, towards 0.12 eV/Å. Atoms tagged 0 stayed where the potentials put them, and those tagged 2 moved as one body. The undoped stacks' and crystalline oxides' values were calculated beforehand in the DFT code, with the same PAW files. A threshold shift is the vacuum step of a blank, which is the same stack with a layer of HfO₂, less this stack's.", "check_against_measurements": "This method missed its check: for six elements, differences between mean shifts were 0.32 V off, where 0.25 was allowed and predicting no change gives 0.44. That supports a large change's direction, and not its size. The other quantities are unchecked. No measured shift was compared for Ba. Measured with Sc alone, in other stacks: −0.05 V for a whole film of its oxide, with fixed charge taken out (Adachi et al., ECS Transactions 11(4), 157, 2007).", "limits": "There is no silicon channel, gate metal or fixed charge, and the layer was put at the interface by hand. The potentials have no explicit long-range electrostatics. PET-MAD's energies favour large dipoles more than r²SCAN's do, so it probably exaggerates differences between layers. The slab's free faces can set its gap. The melt's height is fixed by an assumed volume for each oxide, which the added thickness mostly repeats.", "note": "This is one small glass. Its step scatters from glass to glass by 0.6 to 1.2 V, depending on the layer, so only the mean of many is a prediction. A state's shares are as the DFT code divides it among the atoms, and another division would give other shares.", "zero_of_the_shifts": "The blank only adds HfO₂ to HfO₂, which should shift nothing, yet its vacuum step lies 0.26 ± 0.05 V from that of the stack with no layer, for an unknown cause. So the zero of these shifts is unsure by about that much, and those from the blank were mostly more negative than the measured ones.", "threshold_shift_of_all_cells_V": {"mean": -1.13, "standard_error": 0.088, "cells": 126, "mean_from_the_stack_with_no_layer": -0.873}, "r2SCAN": {"vacuum_step_hafnia_less_silica_eV": -1.103, "slab_gap_eV": 4.373, "highest_filled_state_shares": {"O": 0.94, "Si": 0.04, "Hf": 0.0, "Sc": 0.0, "Ba": 0.02}, "lowest_empty_state_shares": {"O": 0.39, "Si": 0.0, "Hf": 0.6, "Sc": 0.0, "Ba": 0.0}, "threshold_shift_V": -0.6, "largest_force_left_eV_per_angstrom": 0.085, "dopants": {"Ba": {"effective_coordination_number": 5.6, "oxygen_bond_angstrom": 2.715, "share_of_its_oxygens_on_Si": 0.42, "share_of_its_oxygens_on_Hf": 0.62}, "Sc": {"effective_coordination_number": 5.13, "oxygen_bond_angstrom": 2.073, "share_of_its_oxygens_on_Si": 0.2, "share_of_its_oxygens_on_Hf": 0.8}}, "Si_O_Si_bridges": 44, "oxygens_on_one_Si": 8, "O_O_bonds": 0}, "structure_from_the_learned_potentials": {"cell_angstrom": [10.5, 10.5, 29.0], "elements": "O O O O O Si Si Si Si O Si Si O O O O O O O O Si Si O O Si Si O O O O Si O O Si Si O O Si O O Si Si Si Si O Si O O O O O O Si Si O O O Si O O O O O Si O O O O O Si O O Hf O Hf Hf Hf Hf O O O O O O O O O O O Hf O O O O O O O O O O O O O O Hf Hf Hf O O O O O Hf Hf Hf O O O O O Hf Hf Hf Hf Hf Hf O Hf O Hf Hf O O O O O Hf Hf O O Hf O O O O O Sc Ba O O Ba O Ba Ba Ba O O O O Sc Ba", "tags": "01101001111001001110010101100011110000111111101110000111000000000011100122111121112121122122212112121221121221212121121212212222112211112122211211111111111111111", "positions_angstrom": [[1.5, 6.109, 8.414], [3.488, 4.095, 11.567], [0.631, 10.354, 11.287], [9.453, 1.032, 5.088], [9.876, 6.486, 9.923], [4.208, 8.184, 6.093], [9.647, 2.476, 5.882], [8.518, 7.026, 10.653], [1.341, 1.31, 11.004], [4.465, 10.058, 11.094], [7.554, 4.578, 9.385], [3.072, 6.487, 8.281], [7.533, 4.379, 7.784], [3.889, 9.829, 16.271], [8.498, 3.562, 5.469], [2.8, 2.696, 7.407], [2.136, 1.36, 9.636], [1.563, 3.98, 13.347], [1.518, 5.802, 11.509], [9.347, 2.106, 7.446], [7.524, 4.675, 6.197], [9.457, 3.305, 11.173], [7.769, 8.031, 7.526], [2.43, 8.039, 14.012], [6.704, 9.218, 7.556], [0.28, 7.116, 8.747], [3.954, 6.496, 12.39], [3.265, 4.152, 5.322], [8.193, 6.123, 5.813], [9.105, 8.671, 5.286], [2.886, 3.168, 12.786], [5.952, 2.312, 12.683], [9.431, 0.401, 9.53], [6.705, 2.324, 11.266], [9.963, 10.041, 5.599], [0.976, 9.902, 5.08], [5.645, 8.907, 6.371], [2.952, 1.328, 8.271], [6.437, 1.06, 10.297], [2.357, 1.703, 12.218], [3.126, 5.692, 11.265], [0.615, 5.197, 12.733], [10.153, 9.594, 10.189], [3.8, 7.142, 13.914], [9.002, 3.97, 9.79], [2.338, 2.895, 5.85], [8.854, 8.696, 10.651], [3.56, 6.333, 9.846], [7.406, 6.163, 9.767], [3.351, 7.867, 7.446], [0.69, 3.065, 5.718], [9.98, 10.101, 7.221], [4.397, 5.188, 5.96], [5.246, 0.006, 9.797], [5.96, 9.24, 9.009], [3.884, 5.933, 14.97], [5.934, 4.643, 5.758], [2.359, 10.478, 5.695], [3.961, 5.355, 7.529], [3.424, 9.337, 5.273], [2.252, 0.192, 7.327], [2.692, 1.472, 5.1], [4.458, 0.77, 8.535], [8.807, 7.499, 6.419], [10.143, 7.243, 7.283], [4.354, 6.725, 5.346], [0.618, 8.622, 9.314], [8.299, 2.315, 11.698], [6.515, 3.73, 10.362], [9.003, 0.622, 8.003], [7.481, 0.161, 7.573], [9.732, 4.473, 12.265], [3.96, 5.027, 23.492], [5.11, 3.276, 23.916], [0.462, 8.053, 14.826], [5.502, 0.175, 17.188], [0.238, 6.913, 18.424], [7.634, 8.583, 19.594], [10.36, 3.286, 23.92], [9.534, 1.235, 18.646], [6.663, 3.301, 20.243], [1.752, 1.601, 18.001], [2.668, 3.284, 23.867], [9.094, 5.684, 18.36], [5.43, 5.028, 22.102], [1.285, 4.954, 18.422], [1.823, 8.487, 18.133], [5.429, 8.529, 22.1], [10.356, 10.285, 23.915], [2.227, 10.205, 17.207], [7.914, 10.283, 23.866], [7.956, 8.533, 21.908], [5.431, 1.531, 22.098], [9.342, 9.042, 14.448], [2.665, 10.281, 23.863], [3.952, 6.859, 19.565], [6.819, 4.617, 17.966], [2.709, 1.536, 21.908], [3.768, 2.826, 14.075], [2.707, 8.535, 21.903], [4.694, 2.089, 16.7], [5.107, 10.28, 23.913], [5.105, 6.778, 23.915], [7.215, 3.374, 15.333], [8.244, 4.65, 16.515], [1.295, 10.286, 22.39], [2.765, 1.472, 19.837], [7.958, 5.032, 21.911], [10.356, 6.782, 23.916], [1.453, 3.091, 20.239], [7.913, 6.786, 23.866], [3.994, 4.775, 17.877], [6.548, 3.28, 22.391], [7.937, 1.651, 19.768], [1.298, 3.286, 22.392], [6.705, 1.546, 18.201], [7.598, 6.124, 15.522], [7.96, 1.535, 21.91], [9.17, 3.434, 19.854], [7.917, 3.283, 23.867], [2.96, 5.022, 19.582], [3.958, 8.529, 23.489], [9.208, 8.533, 23.494], [7.815, 4.964, 19.758], [6.544, 6.78, 22.391], [9.211, 5.032, 23.495], [2.664, 6.785, 23.859], [3.963, 1.529, 23.491], [9.44, 8.354, 18.983], [0.152, 2.973, 18.582], [6.546, 10.281, 22.39], [0.179, 8.535, 22.104], [1.436, 6.91, 20.214], [9.958, 3.432, 16.735], [6.922, 6.78, 20.181], [0.36, 6.997, 16.472], [9.212, 1.535, 23.495], [2.86, 8.484, 19.847], [0.181, 1.538, 22.104], [2.709, 5.03, 21.906], [1.293, 6.784, 22.387], [1.02, 9.943, 15.725], [5.132, 8.055, 14.043], [0.179, 5.034, 22.102], [7.059, 10.356, 20.317], [3.844, 10.366, 18.889], [5.314, 3.241, 18.26], [6.542, 5.269, 13.317], [8.062, 6.855, 12.155], [3.979, 3.093, 19.767], [9.046, 0.597, 16.138], [0.287, 6.262, 13.844], [7.299, 9.174, 13.065], [5.35, 6.865, 16.93], [2.24, 4.292, 15.973], [6.368, 0.42, 15.354], [1.69, 10.27, 20.34], [6.591, 9.061, 17.922], [0.316, 2.521, 10.963], [5.688, 2.259, 14.828], [3.678, 10.269, 13.479]]}, "structure_after_r2SCAN": {"cell_angstrom": [10.5, 10.5, 29.0], "elements": "O O O O O Si Si Si Si O Si Si O O O O O O O O Si Si O O Si Si O O O O Si O O Si Si O O Si O O Si Si Si Si O Si O O O O O O Si Si O O O Si O O O O O Si O O O O O Si O O Hf O Hf Hf Hf Hf O O O O O O O O O O O Hf O O O O O O O O O O O O O O Hf Hf Hf O O O O O Hf Hf Hf O O O O O Hf Hf Hf Hf Hf Hf O Hf O Hf Hf O O O O O Hf Hf O O Hf O O O O O Sc Ba O O Ba O Ba Ba Ba O O O O Sc Ba", "tags": "01101001111001001110010101100011110000111111101110000111000000000011100122111121112121122122212112121221121221212121121212212222112211112122211211111111111111111", "positions_angstrom": [[1.5, 6.109, 8.414], [3.485, 4.154, 11.5], [0.657, 10.394, 11.283], [9.453, 1.032, 5.088], [9.881, 6.522, 9.915], [4.208, 8.184, 6.093], [9.647, 2.476, 5.882], [8.525, 7.086, 10.623], [1.355, 1.357, 11.006], [4.504, 10.121, 11.091], [7.574, 4.621, 9.374], [3.072, 6.487, 8.281], [7.533, 4.379, 7.784], [4.012, 10.036, 16.179], [8.498, 3.562, 5.469], [2.8, 2.696, 7.407], [2.146, 1.386, 9.638], [1.588, 4.104, 13.319], [1.545, 5.898, 11.459], [9.347, 2.106, 7.446], [7.524, 4.675, 6.197], [9.489, 3.377, 11.157], [7.769, 8.031, 7.526], [2.503, 8.206, 13.857], [6.704, 9.218, 7.556], [0.294, 7.139, 8.744], [4.001, 6.543, 12.346], [3.265, 4.152, 5.322], [8.193, 6.123, 5.813], [9.105, 8.671, 5.286], [2.892, 3.267, 12.747], [5.979, 2.353, 12.638], [9.465, 0.439, 9.522], [6.735, 2.367, 11.229], [9.963, 10.041, 5.599], [0.976, 9.902, 5.08], [5.645, 8.907, 6.371], [2.952, 1.328, 8.271], [6.482, 1.099, 10.258], [2.358, 1.788, 12.22], [3.148, 5.756, 11.234], [0.64, 5.324, 12.696], [10.192, 9.63, 10.173], [3.855, 7.288, 13.822], [9.027, 4.025, 9.77], [2.338, 2.895, 5.85], [8.877, 8.744, 10.598], [3.597, 6.386, 9.821], [7.415, 6.204, 9.746], [3.351, 7.867, 7.446], [0.69, 3.065, 5.718], [9.98, 10.101, 7.221], [4.397, 5.188, 5.96], [5.278, 0.038, 9.786], [5.974, 9.254, 9.013], [3.927, 6.121, 14.92], [5.934, 4.643, 5.758], [2.359, 10.478, 5.695], [3.961, 5.355, 7.529], [3.424, 9.337, 5.273], [2.252, 0.192, 7.327], [2.692, 1.472, 5.1], [4.458, 0.77, 8.535], [8.807, 7.499, 6.419], [10.143, 7.243, 7.283], [4.354, 6.725, 5.346], [0.655, 8.645, 9.305], [8.328, 2.385, 11.681], [6.535, 3.767, 10.336], [9.003, 0.622, 8.003], [7.481, 0.161, 7.573], [9.772, 4.557, 12.235], [4.128, 5.276, 23.35], [5.278, 3.526, 23.774], [0.55, 8.285, 14.671], [5.626, 0.374, 17.121], [0.381, 7.151, 18.284], [7.778, 8.808, 19.484], [10.528, 3.535, 23.778], [9.65, 1.497, 18.445], [6.812, 3.543, 20.09], [1.883, 1.859, 17.85], [2.836, 3.533, 23.725], [9.249, 5.895, 18.208], [5.598, 5.277, 21.96], [1.431, 5.209, 18.284], [1.944, 8.724, 17.995], [5.597, 8.778, 21.958], [10.524, 10.534, 23.773], [2.334, 10.44, 17.072], [8.083, 10.533, 23.724], [8.125, 8.782, 21.766], [5.599, 1.78, 21.955], [9.464, 9.315, 14.271], [2.833, 10.53, 23.721], [4.091, 7.11, 19.428], [6.962, 4.86, 17.827], [2.877, 1.785, 21.766], [3.818, 2.961, 14.011], [2.875, 8.784, 21.761], [4.804, 2.303, 16.606], [5.275, 10.529, 23.771], [5.273, 7.027, 23.773], [7.349, 3.537, 15.25], [8.375, 4.889, 16.372], [1.463, 10.535, 22.248], [2.901, 1.727, 19.693], [8.126, 5.281, 21.769], [10.524, 7.031, 23.774], [1.593, 3.344, 20.092], [8.081, 7.035, 23.724], [4.144, 5.003, 17.776], [6.717, 3.529, 22.248], [8.086, 1.889, 19.62], [1.467, 3.535, 22.25], [6.83, 1.767, 18.077], [7.662, 6.326, 15.378], [8.128, 1.784, 21.767], [9.316, 3.667, 19.723], [8.085, 3.532, 23.725], [3.096, 5.269, 19.457], [4.126, 8.778, 23.347], [9.376, 8.782, 23.352], [7.967, 5.203, 19.61], [6.713, 7.029, 22.249], [9.379, 5.281, 23.353], [2.832, 7.034, 23.717], [4.131, 1.779, 23.349], [9.578, 8.559, 18.895], [0.278, 3.226, 18.439], [6.714, 10.53, 22.248], [0.348, 8.784, 21.962], [1.586, 7.157, 20.079], [10.112, 3.681, 16.574], [7.074, 7.011, 20.051], [0.421, 7.298, 16.34], [9.38, 1.784, 23.353], [2.996, 8.729, 19.708], [0.349, 1.788, 21.962], [2.877, 5.279, 21.764], [1.462, 7.033, 22.245], [1.184, 10.181, 15.552], [5.198, 8.179, 13.936], [0.347, 5.283, 21.96], [7.22, 10.598, 20.178], [3.99, 10.619, 18.762], [5.471, 3.474, 18.16], [6.522, 5.406, 13.252], [8.075, 6.944, 12.126], [4.125, 3.331, 19.655], [9.186, 0.994, 15.855], [0.308, 6.445, 13.749], [7.348, 9.296, 13.006], [5.462, 7.089, 16.824], [2.411, 4.385, 15.916], [6.48, 0.606, 15.275], [1.836, 10.521, 20.192], [6.7, 9.265, 17.826], [0.331, 2.567, 10.951], [5.79, 2.424, 14.773], [3.791, 10.438, 13.48]]}, "run_times": ["melt and quench of 2 cells with the learned potential PET-MAD, 64 runs (161 atoms): 2,143 to 4,355 s each on 4 vCPUs (AMD EPYC, Intel Xeon).", "r²SCAN relaxation, 127 runs (161 atoms): 105 to 1,159 s each on 16 vCPUs (AMD EPYC, Intel Xeon).", "HSE06 single point, 4 runs (161 atoms): 403 to 1,160 s each on 16 vCPUs (AMD EPYC, Intel Xeon)."]}